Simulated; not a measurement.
{"formula": "Ce2SCl4", "space_group": "C2/c", "property": "magnetic ground state among collinear orders", "method": {"name": "r²SCAN+U (U = 1 eV on Ce)", "program": "dft", "known_error": "On oxides and halides of Ce and uranium we have tested it on only two measured magnets, which are too few to give its error."}, "notes": ["The moments are spins alone, and a site's is that within a sphere whose radius is about 0.4 of its atom's shortest bond.", "The electrons with a U may settle in several states, and this is the lowest that a search found in this cell. The moment on Ce is the spin alone, without the orbital moment, which opposes the spin and is usually larger.", "In our tests on UO₂, CeO₂ and CeF₃, the gap in r²SCAN+U was about 1 to 3 eV too narrow (against the measured gaps in Chen and Kaltsoyannis, J. Phys. Chem. C 126, 11426, 2022; Lukens et al., Chemical Science, 2023; and Itoh et al., Journal of Luminescence, 2009)."], "caution": "Some of these results are doubtful; see the notes after them.", "structure": {"cell": {"a": 15.459, "b": 6.572, "c": 7.22, "beta": 97.95}, "sites": [["Ce", "8f", 0.1068, 0.2088, 0.077], ["S", "4e", 0, 0.9333, 0.25], ["Cl", "8f", 0.087, 0.3891, 0.4264], ["Cl", "8f", 0.2216, 0.0762, 0.8223]], "relaxed_in": "r²SCAN+U (U = 1 eV on Ce)", "starting_structure": "a calculated one, made by putting other elements into a structure from the Materials Project or the Crystallography Open Database and relaxing it with the learned potential PET-OMat"}, "values": {"magnetic_order": "ferromagnetic", "kind_of_order_is_decided_in_this_method": false, "net_moment_μB_per_formula_unit": 2.0, "magnetisation_T": 0.13, "site_moments_μB": {"Ce": 0.99}, "list_of_orders": [{"order": "parallel spins", "energy_meV_per_magnetic_atom": 0}, {"order": "spins opposed in none of the Ce–Ce pairs at 4.32 Å, none at 4.41 Å, all at 4.74 Å, none at 5.26 Å, none at 5.37 Å and all at 5.79 Å", "energy_meV_per_magnetic_atom": 0.0}, {"order": "spins opposed in none of the Ce–Ce pairs at 4.32 Å, none at 4.41 Å, half at 4.74 Å, all at 5.26 Å, none at 5.37 Å and half at 5.79 Å", "energy_meV_per_magnetic_atom": 0.1}, {"order": "spins opposed in all of the Ce–Ce pairs at 4.32 Å, all at 4.41 Å, none at 4.74 Å, none at 5.26 Å, all at 5.37 Å and none at 5.79 Å", "energy_meV_per_magnetic_atom": 0.2}, {"order": "spins opposed in none of the Ce–Ce pairs at 4.32 Å, all at 4.41 Å, none at 4.74 Å, all at 5.26 Å, all at 5.37 Å and all at 5.79 Å", "energy_meV_per_magnetic_atom": 0.2}]}, "ground_state": {"method": "r²SCAN+U", "program": "dft", "energy_above_hull_meV_per_atom": 5}, "notes_on_the_results": {"notes": ["By their coarse meshes of k-points, the list's energies can be several meV off.", "The lowest orders that were compared lie within 1 meV per magnetic atom of each other, so in this method the crystal would order only below about 10 K, if at all, unless other pairs of spins couple more strongly.", "The magnetic order is undecided, since the lowest states are too close to rank with confidence. One of them has a net moment of 1.0 μB per formula unit, and the values are for another. The pairs that S or Cl bridges at over 140° are Ce–S–Ce at 5.37 Å (142°); and Ce–Cl–Ce at 5.79 Å (151°).", "This is the lowest state found from 12 collinear starts. The list's distances and energies, per Ce, are from rougher runs with fewer k-points, on the structure relaxed from parallel spins. In the rougher runs, an opposed order at +0.3 meV per Ce has a gap in r²SCAN+U that is 0.10 eV wider than parallel spins'. The list leaves out further states, from +0.2 up."]}}